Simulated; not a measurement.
{"series": "Fluorite oxides with 2 N on anion sites and 1 anion vacancy, in a cell of 32 formula units, as a (001) film at 0% strain", "what_changes": "the host", "about": "These values are gathered from the members' own records, and the series may have further members that aren't given here. A pair of members is compared in the methods that have both. The methods disagree on it if two put it in opposite orders, each by more than any stated margin, and it's otherwise too close to tell if one is within that margin. Signs are counted likewise. A percentage is null where the mean size is within the margin. Agreement between methods doesn't show that they're right.", "quantities": [{"quantity": "the monoclinic (P2₁/c) phase's energy over that of the polar phase in the film's named orientation, in meV per formula unit", "methods_and_checks": ["DFT, from structures that the learned potential PET-MAD proposed. Each semilocal functional has its own relaxations, and any other method is a single point on those of r²SCAN+rVV10. A film is a bulk cell, strained from its own composition's stress-free polar phase. This phase takes its lowest orientation on that plane in r²SCAN+rVV10, while the polar one that it's set against isn't turned. The other methods mostly keep that orientation, which needn't be their lowest. The nearest checks against measurements follow, for r²SCAN+rVV10. The tetragonal phase's energy over the monoclinic's at 0 K, against the heats of that change in hot HfO2 and ZrO2: 28% too high on 2 values (mark 30%); the change is 98% off. This missed our marks. Whether the dopants with which one lab found a high remanent polarisation (Y, La, Sr, Ba, Nd, Sm and Er) favour polar over monoclinic HfO2, at 6.25%, more than those with a low one (Al, Ga, In, Mg, Co and Ni): 42 of 42 pairs go the right way. This met our marks. The order within either group wasn't tested. Which way HfO2's phases move with more Y, Sr, Ba, Mg or Ce, against experiment: 5 of 6 go the right way. This met our marks. The wrong one is Mg's."], "members": [{"member": "Hf0.5Zr0.5O2", "r²SCAN+rVV10": -42.5, "r²SCAN": -56.7, "PBEsol": -57.1, "LDA": -46.7, "HSE06": -64.0}, {"member": "HfO2", "r²SCAN+rVV10": -45.6, "r²SCAN": -60.3, "PBEsol": -59.6, "LDA": -50.0, "HSE06": -65.3}, {"member": "ZrO2", "r²SCAN+rVV10": -35.1, "r²SCAN": -48.7, "PBEsol": -50.9, "LDA": -39.1, "HSE06": -59.8}], "agreement": {"margin": 2.0, "all methods": {"on_each_member's_sign": {"agree": 3, "disagree": 0}, "on_each_pair's_order": {"agree": 2, "disagree": 0, "too_close_to_tell": 1}}, "r²SCAN against r²SCAN+rVV10": {"on_each_member's_sign": {"agree": 3, "disagree": 0}, "on_each_pair's_order": {"agree": 3, "disagree": 0}, "mean_difference": -14.2, "mean_absolute_difference_as_percent_of_the_mean_size": 34.5, "mean_absolute_difference_in_changes_between_members_as_percent_of_their_mean_size": 10.5}, "PBEsol against r²SCAN+rVV10": {"on_each_member's_sign": {"agree": 3, "disagree": 0}, "on_each_pair's_order": {"agree": 3, "disagree": 0}, "mean_difference": -14.8, "mean_absolute_difference_as_percent_of_the_mean_size": 36.0, "mean_absolute_difference_in_changes_between_members_as_percent_of_their_mean_size": 17.1}, "LDA against r²SCAN+rVV10": {"on_each_member's_sign": {"agree": 3, "disagree": 0}, "on_each_pair's_order": {"agree": 3, "disagree": 0}, "mean_difference": -4.2, "mean_absolute_difference_as_percent_of_the_mean_size": 10.2, "mean_absolute_difference_in_changes_between_members_as_percent_of_their_mean_size": 3.8}, "HSE06 against r²SCAN+rVV10": {"on_each_member's_sign": {"agree": 3, "disagree": 0}, "on_each_pair's_order": {"agree": 2, "disagree": 0, "too_close_to_tell": 1}, "mean_difference": -22.0, "mean_absolute_difference_as_percent_of_the_mean_size": 53.5, "mean_absolute_difference_in_changes_between_members_as_percent_of_their_mean_size": 47.6}}}, {"quantity": "the tetragonal (P4₂/nmc) phase's energy over that of the polar phase in the film's named orientation, in meV per formula unit", "methods_and_checks": ["DFT, from structures that the learned potential PET-MAD proposed. Each semilocal functional has its own relaxations, and any other method is a single point on those of r²SCAN+rVV10. A film is a bulk cell, strained from its own composition's stress-free polar phase. This phase takes its lowest orientation on that plane in r²SCAN+rVV10, while the polar one that it's set against isn't turned. The other methods mostly keep that orientation, which needn't be their lowest. The nearest checks against measurements follow, for r²SCAN+rVV10. The tetragonal phase's energy over the monoclinic's at 0 K, against the heats of that change in hot HfO2 and ZrO2: 28% too high on 2 values (mark 30%); the change is 98% off. This missed our marks. Whether the dopants with which one lab found a high remanent polarisation (Y, La, Sr, Ba, Nd, Sm and Er) favour polar over monoclinic HfO2, at 6.25%, more than those with a low one (Al, Ga, In, Mg, Co and Ni): 42 of 42 pairs go the right way. This met our marks. The order within either group wasn't tested. Which way HfO2's phases move with more Y, Sr, Ba, Mg or Ce, against experiment: 5 of 6 go the right way. This met our marks. The wrong one is Mg's."], "members": [{"member": "Hf0.5Zr0.5O2", "r²SCAN+rVV10": 35.0, "r²SCAN": 36.2, "PBEsol": 35.5, "LDA": 28.3, "HSE06": 37.4}, {"member": "HfO2", "note": "Its own record lists a doubt. The cell that is listed as tetragonal is so only on average. It has distorted with the cell's own period, and only 18% of the Hf and Zr that could have eight bonds keep them. An undistorted tetragonal phase would lie higher.", "r²SCAN+rVV10": 59.8, "r²SCAN": 59.8, "PBEsol": 56.3, "LDA": 54.7, "HSE06": 58.4}, {"member": "ZrO2", "r²SCAN+rVV10": 18.7, "r²SCAN": 22.7, "PBEsol": 21.4, "LDA": 9.1, "HSE06": 25.6}], "agreement": {"margin": 2.0, "all methods": {"on_each_member's_sign": {"agree": 3, "disagree": 0}, "on_each_pair's_order": {"agree": 3, "disagree": 0}}, "r²SCAN against r²SCAN+rVV10": {"on_each_member's_sign": {"agree": 3, "disagree": 0}, "on_each_pair's_order": {"agree": 3, "disagree": 0}, "mean_difference": 1.73, "mean_absolute_difference_as_percent_of_the_mean_size": 4.6, "mean_absolute_difference_in_changes_between_members_as_percent_of_their_mean_size": 9.7}, "PBEsol against r²SCAN+rVV10": {"on_each_member's_sign": {"agree": 3, "disagree": 0}, "on_each_pair's_order": {"agree": 3, "disagree": 0}, "mean_difference": -0.1, "mean_absolute_difference_as_percent_of_the_mean_size": 5.9, "mean_absolute_difference_in_changes_between_members_as_percent_of_their_mean_size": 15.1}, "LDA against r²SCAN+rVV10": {"on_each_member's_sign": {"agree": 3, "disagree": 0}, "on_each_pair's_order": {"agree": 3, "disagree": 0}, "mean_difference": -7.13, "mean_absolute_difference_as_percent_of_the_mean_size": 18.9, "mean_absolute_difference_in_changes_between_members_as_percent_of_their_mean_size": 10.9}, "HSE06 against r²SCAN+rVV10": {"on_each_member's_sign": {"agree": 3, "disagree": 0}, "on_each_pair's_order": {"agree": 3, "disagree": 0}, "mean_difference": 2.63, "mean_absolute_difference_as_percent_of_the_mean_size": 9.4, "mean_absolute_difference_in_changes_between_members_as_percent_of_their_mean_size": 20.2}}}, {"quantity": "the best-oriented polar phase's energy over that of the polar phase in the film's named orientation, in meV per formula unit", "methods_and_checks": ["DFT, from structures that the learned potential PET-MAD proposed. Each semilocal functional has its own relaxations, and any other method is a single point on those of r²SCAN+rVV10. A film is a bulk cell, strained from its own composition's stress-free polar phase. This phase takes its lowest orientation on that plane in r²SCAN+rVV10, while the polar one that it's set against isn't turned. The other methods mostly keep that orientation, which needn't be their lowest. The nearest checks against measurements follow, for r²SCAN+rVV10. The tetragonal phase's energy over the monoclinic's at 0 K, against the heats of that change in hot HfO2 and ZrO2: 28% too high on 2 values (mark 30%); the change is 98% off. This missed our marks. Whether the dopants with which one lab found a high remanent polarisation (Y, La, Sr, Ba, Nd, Sm and Er) favour polar over monoclinic HfO2, at 6.25%, more than those with a low one (Al, Ga, In, Mg, Co and Ni): 42 of 42 pairs go the right way. This met our marks. The order within either group wasn't tested. Which way HfO2's phases move with more Y, Sr, Ba, Mg or Ce, against experiment: 5 of 6 go the right way. This met our marks. The wrong one is Mg's."], "members": [{"member": "Hf0.5Zr0.5O2", "r²SCAN+rVV10": 0.0, "r²SCAN": 0.0, "PBEsol": 0.0, "LDA": 0.0, "HSE06": 0.0}, {"member": "HfO2", "r²SCAN+rVV10": 0.0, "r²SCAN": 0.0, "PBEsol": 0.0, "LDA": 0.0, "HSE06": 0.0}, {"member": "ZrO2", "r²SCAN+rVV10": 0.0, "r²SCAN": 0.0, "PBEsol": 0.0, "LDA": 0.0, "HSE06": 0.0}], "agreement": {"margin": 2.0, "all methods": {"on_each_member's_sign": {"agree": 0, "disagree": 0, "too_close_to_tell": 3}, "on_each_pair's_order": {"agree": 0, "disagree": 0, "too_close_to_tell": 3}}, "r²SCAN against r²SCAN+rVV10": {"on_each_member's_sign": {"agree": 0, "disagree": 0, "too_close_to_tell": 3}, "on_each_pair's_order": {"agree": 0, "disagree": 0, "too_close_to_tell": 3}, "mean_difference": 0.0, "mean_absolute_difference_as_percent_of_the_mean_size": null, "mean_absolute_difference_in_changes_between_members_as_percent_of_their_mean_size": null}, "PBEsol against r²SCAN+rVV10": {"on_each_member's_sign": {"agree": 0, "disagree": 0, "too_close_to_tell": 3}, "on_each_pair's_order": {"agree": 0, "disagree": 0, "too_close_to_tell": 3}, "mean_difference": 0.0, "mean_absolute_difference_as_percent_of_the_mean_size": null, "mean_absolute_difference_in_changes_between_members_as_percent_of_their_mean_size": null}, "LDA against r²SCAN+rVV10": {"on_each_member's_sign": {"agree": 0, "disagree": 0, "too_close_to_tell": 3}, "on_each_pair's_order": {"agree": 0, "disagree": 0, "too_close_to_tell": 3}, "mean_difference": 0.0, "mean_absolute_difference_as_percent_of_the_mean_size": null, "mean_absolute_difference_in_changes_between_members_as_percent_of_their_mean_size": null}, "HSE06 against r²SCAN+rVV10": {"on_each_member's_sign": {"agree": 0, "disagree": 0, "too_close_to_tell": 3}, "on_each_pair's_order": {"agree": 0, "disagree": 0, "too_close_to_tell": 3}, "mean_difference": 0.0, "mean_absolute_difference_as_percent_of_the_mean_size": null, "mean_absolute_difference_in_changes_between_members_as_percent_of_their_mean_size": null}}}, {"quantity": "the polar phase's gap, in eV", "methods_and_checks": ["DFT, from structures that the learned potential PET-MAD proposed. Each semilocal functional has its own relaxations, and any other method is a single point on those of r²SCAN+rVV10. A film is a bulk cell, strained from its own composition's stress-free polar phase. The gap counts a defect's level. The nearest checks against measurements follow. The HSE06 gap, against a film of Hf0.5Zr0.5O2: 6% too high on 1 value (mark 10%). This met our marks."], "members": [{"member": "Hf0.5Zr0.5O2", "r²SCAN+rVV10": 3.68, "r²SCAN": 3.73, "PBEsol": 3.3, "LDA": 3.28, "HSE06": 4.65}, {"member": "HfO2", "r²SCAN+rVV10": 3.82, "r²SCAN": 3.88, "PBEsol": 3.42, "LDA": 3.39, "HSE06": 4.8}, {"member": "ZrO2", "r²SCAN+rVV10": 3.68, "r²SCAN": 3.72, "PBEsol": 3.3, "LDA": 3.27, "HSE06": 4.64}], "agreement": {"margin": 0.03, "all methods": {"on_each_member's_sign": {"agree": 3, "disagree": 0}, "on_each_pair's_order": {"agree": 2, "disagree": 0, "too_close_to_tell": 1}}, "r²SCAN against r²SCAN+rVV10": {"on_each_member's_sign": {"agree": 3, "disagree": 0}, "on_each_pair's_order": {"agree": 2, "disagree": 0, "too_close_to_tell": 1}, "mean_difference": 0.05, "mean_absolute_difference_as_percent_of_the_mean_size": 1.3, "mean_absolute_difference_in_changes_between_members_as_percent_of_their_mean_size": 14.3}, "PBEsol against r²SCAN+rVV10": {"on_each_member's_sign": {"agree": 3, "disagree": 0}, "on_each_pair's_order": {"agree": 2, "disagree": 0, "too_close_to_tell": 1}, "mean_difference": -0.387, "mean_absolute_difference_as_percent_of_the_mean_size": 10.4, "mean_absolute_difference_in_changes_between_members_as_percent_of_their_mean_size": 14.3}, "LDA against r²SCAN+rVV10": {"on_each_member's_sign": {"agree": 3, "disagree": 0}, "on_each_pair's_order": {"agree": 2, "disagree": 0, "too_close_to_tell": 1}, "mean_difference": -0.413, "mean_absolute_difference_as_percent_of_the_mean_size": 11.1, "mean_absolute_difference_in_changes_between_members_as_percent_of_their_mean_size": 21.4}, "HSE06 against r²SCAN+rVV10": {"on_each_member's_sign": {"agree": 3, "disagree": 0}, "on_each_pair's_order": {"agree": 2, "disagree": 0, "too_close_to_tell": 1}, "mean_difference": 0.97, "mean_absolute_difference_as_percent_of_the_mean_size": 26.0, "mean_absolute_difference_in_changes_between_members_as_percent_of_their_mean_size": 14.3}}}, {"quantity": "the barrier to uniform reversal by the tetragonal structure, in meV per formula unit", "methods_and_checks": ["DFT, from structures that the learned potential PET-MAD proposed. Each semilocal functional has its own relaxations, and any other method is a single point on those of r²SCAN+rVV10. A film is a bulk cell, strained from its own composition's stress-free polar phase. A barrier is its top over the starting state, so it leaves out the larger climb from any lower structure on the way. Barriers have no measured values. The nearest checks against measurements follow, for r²SCAN+rVV10. The steepest slope of a uniform reversal's energy against its polarisation, on the route where it's least, against the coercive fields along c of (111) HfO2 films with Ce, Y or Zr: 7.7 times as large on 5 values (mark 50%). This missed our marks. Films switch by nuclei and moving walls."], "members": [{"member": "Hf0.5Zr0.5O2", "r²SCAN+rVV10": 53.4, "r²SCAN": 52.9, "PBEsol": 51.8, "LDA": 50.7, "HSE06": 50.9}, {"member": "HfO2", "r²SCAN+rVV10": 74.6, "r²SCAN": 75.6, "PBEsol": 71.0, "LDA": 68.5, "HSE06": 71.3}, {"member": "ZrO2", "r²SCAN+rVV10": 34.3, "r²SCAN": 34.3, "PBEsol": 34.5, "LDA": 31.0, "HSE06": 33.9}], "agreement": {"margin": 2.0, "all methods": {"on_each_member's_sign": {"agree": 3, "disagree": 0}, "on_each_pair's_order": {"agree": 3, "disagree": 0}}, "r²SCAN against r²SCAN+rVV10": {"on_each_member's_sign": {"agree": 3, "disagree": 0}, "on_each_pair's_order": {"agree": 3, "disagree": 0}, "mean_difference": 0.167, "mean_absolute_difference_as_percent_of_the_mean_size": 0.9, "mean_absolute_difference_in_changes_between_members_as_percent_of_their_mean_size": 3.7}, "PBEsol against r²SCAN+rVV10": {"on_each_member's_sign": {"agree": 3, "disagree": 0}, "on_each_pair's_order": {"agree": 3, "disagree": 0}, "mean_difference": -1.67, "mean_absolute_difference_as_percent_of_the_mean_size": 3.3, "mean_absolute_difference_in_changes_between_members_as_percent_of_their_mean_size": 9.4}, "LDA against r²SCAN+rVV10": {"on_each_member's_sign": {"agree": 3, "disagree": 0}, "on_each_pair's_order": {"agree": 3, "disagree": 0}, "mean_difference": -4.03, "mean_absolute_difference_as_percent_of_the_mean_size": 7.5, "mean_absolute_difference_in_changes_between_members_as_percent_of_their_mean_size": 8.4}, "HSE06 against r²SCAN+rVV10": {"on_each_member's_sign": {"agree": 3, "disagree": 0}, "on_each_pair's_order": {"agree": 3, "disagree": 0}, "mean_difference": -2.07, "mean_absolute_difference_as_percent_of_the_mean_size": 3.8, "mean_absolute_difference_in_changes_between_members_as_percent_of_their_mean_size": 7.2}}}, {"quantity": "the barrier to uniform reversal across the cation planes, in meV per formula unit", "methods_and_checks": ["DFT, from structures that the learned potential PET-MAD proposed. Each semilocal functional has its own relaxations, and any other method is a single point on those of r²SCAN+rVV10. A film is a bulk cell, strained from its own composition's stress-free polar phase. A barrier is its top over the starting state, so it leaves out the larger climb from any lower structure on the way. Barriers have no measured values. The nearest checks against measurements follow, for r²SCAN+rVV10. The steepest slope of a uniform reversal's energy against its polarisation, on the route where it's least, against the coercive fields along c of (111) HfO2 films with Ce, Y or Zr: 7.7 times as large on 5 values (mark 50%). This missed our marks. Films switch by nuclei and moving walls."], "members": [{"member": "Hf0.5Zr0.5O2", "r²SCAN+rVV10": 167.8, "r²SCAN": 178.5, "PBEsol": 167.7, "LDA": 166.3, "HSE06": 195.9}, {"member": "HfO2", "r²SCAN+rVV10": 184.3, "r²SCAN": 195.1, "PBEsol": 181.9, "LDA": 180.5, "HSE06": 209.5}, {"member": "ZrO2", "r²SCAN+rVV10": 149.6, "r²SCAN": 160.1, "PBEsol": 151.4, "LDA": 151.4, "HSE06": 179.5}], "agreement": {"margin": 2.0, "all methods": {"on_each_member's_sign": {"agree": 3, "disagree": 0}, "on_each_pair's_order": {"agree": 3, "disagree": 0}}, "r²SCAN against r²SCAN+rVV10": {"on_each_member's_sign": {"agree": 3, "disagree": 0}, "on_each_pair's_order": {"agree": 3, "disagree": 0}, "mean_difference": 10.7, "mean_absolute_difference_as_percent_of_the_mean_size": 6.4, "mean_absolute_difference_in_changes_between_members_as_percent_of_their_mean_size": 0.9}, "PBEsol against r²SCAN+rVV10": {"on_each_member's_sign": {"agree": 3, "disagree": 0}, "on_each_pair's_order": {"agree": 3, "disagree": 0}, "mean_difference": -0.233, "mean_absolute_difference_as_percent_of_the_mean_size": 0.9, "mean_absolute_difference_in_changes_between_members_as_percent_of_their_mean_size": 12.1}, "LDA against r²SCAN+rVV10": {"on_each_member's_sign": {"agree": 3, "disagree": 0}, "on_each_pair's_order": {"agree": 3, "disagree": 0}, "mean_difference": -1.17, "mean_absolute_difference_as_percent_of_the_mean_size": 1.4, "mean_absolute_difference_in_changes_between_members_as_percent_of_their_mean_size": 16.1}, "HSE06 against r²SCAN+rVV10": {"on_each_member's_sign": {"agree": 3, "disagree": 0}, "on_each_pair's_order": {"agree": 3, "disagree": 0}, "mean_difference": 27.7, "mean_absolute_difference_as_percent_of_the_mean_size": 16.6, "mean_absolute_difference_in_changes_between_members_as_percent_of_their_mean_size": 13.5}}}, {"quantity": "the barrier on the lowest free path found, in meV per formula unit", "methods_and_checks": ["DFT, from structures that the learned potential PET-MAD proposed. Each semilocal functional has its own relaxations, and any other method is a single point on those of r²SCAN+rVV10. A film is a bulk cell, strained from its own composition's stress-free polar phase. A barrier is its top over the starting state, so it leaves out the larger climb from any lower structure on the way. On a free path the rows of atoms needn't reverse in step, so its barrier depends on the cell's size. The main method is r²SCAN+rVV10. The other methods have only the saddle that is highest in the main one. Barriers have no measured values. The nearest checks against measurements follow, for r²SCAN+rVV10. The steepest slope of a uniform reversal's energy against its polarisation, on the route where it's least, against the coercive fields along c of (111) HfO2 films with Ce, Y or Zr: 7.7 times as large on 5 values (mark 50%). This missed our marks. Films switch by nuclei and moving walls."], "members": [{"member": "Hf0.5Zr0.5O2", "note": "Its own record lists a doubt. In PET-MAD the free path passes through a structure 46 meV per formula unit below both polar states. The barrier that is given counts from the start, and the climb out of that structure is larger.", "r²SCAN+rVV10": 42.0, "r²SCAN": 41.9, "PBEsol": 39.1, "LDA": 41.3, "HSE06": 42.8}, {"member": "HfO2", "note": "Its own record lists a doubt. In PET-MAD the free path passes through a structure 60 meV per formula unit below both polar states. The barrier that is given counts from the start, and the climb out of that structure is larger.", "r²SCAN+rVV10": 43.5, "r²SCAN": 42.9, "PBEsol": 40.0, "LDA": 41.8, "HSE06": 43.2}, {"member": "ZrO2", "note": "Its rows are in step at its top.", "r²SCAN+rVV10": 32.3, "r²SCAN": 33.0, "PBEsol": 32.9, "LDA": 28.2, "HSE06": 33.9}], "agreement": {"margin": 2.0, "all methods": {"on_each_member's_sign": {"agree": 3, "disagree": 0}, "on_each_pair's_order": {"agree": 2, "disagree": 0, "too_close_to_tell": 1}}, "r²SCAN against r²SCAN+rVV10": {"on_each_member's_sign": {"agree": 3, "disagree": 0}, "on_each_pair's_order": {"agree": 2, "disagree": 0, "too_close_to_tell": 1}, "mean_difference": 0.0, "mean_absolute_difference_as_percent_of_the_mean_size": 1.2, "mean_absolute_difference_in_changes_between_members_as_percent_of_their_mean_size": 11.6}, "PBEsol against r²SCAN+rVV10": {"on_each_member's_sign": {"agree": 3, "disagree": 0}, "on_each_pair's_order": {"agree": 2, "disagree": 0, "too_close_to_tell": 1}, "mean_difference": -1.93, "mean_absolute_difference_as_percent_of_the_mean_size": 5.9, "mean_absolute_difference_in_changes_between_members_as_percent_of_their_mean_size": 36.6}, "LDA against r²SCAN+rVV10": {"on_each_member's_sign": {"agree": 3, "disagree": 0}, "on_each_pair's_order": {"agree": 2, "disagree": 0, "too_close_to_tell": 1}, "mean_difference": -2.17, "mean_absolute_difference_as_percent_of_the_mean_size": 5.5, "mean_absolute_difference_in_changes_between_members_as_percent_of_their_mean_size": 30.4}, "HSE06 against r²SCAN+rVV10": {"on_each_member's_sign": {"agree": 3, "disagree": 0}, "on_each_pair's_order": {"agree": 2, "disagree": 0, "too_close_to_tell": 1}, "mean_difference": 0.7, "mean_absolute_difference_as_percent_of_the_mean_size": 2.3, "mean_absolute_difference_in_changes_between_members_as_percent_of_their_mean_size": 17.0}}}, {"quantity": "the polarisation that reverses by the tetragonal structure, in μC/cm²", "methods_and_checks": ["DFT, from structures that the learned potential PET-MAD proposed. Each semilocal functional has its own relaxations, and any other method is a single point on those of r²SCAN+rVV10. A film is a bulk cell, strained from its own composition's stress-free polar phase. The nearest checks against measurements follow, for r²SCAN+rVV10. The polarisation by the tetragonal route, against spontaneous ones inferred from Y-doped HfO2 films: 12% off on 3 values (mark 20%). This met our marks. That polarisation, against √3 times the remanent one of (111) HfO2 films with Ce, Y or Zr: 2.1 times as large on 5 values (mark 20%); the changes are 46% off; 2 of 2 go the right way. This missed our marks. A remanent value counts only the part of a film that is polar and switches."], "members": [{"member": "Hf0.5Zr0.5O2", "r²SCAN+rVV10": 49.5, "r²SCAN": 47.9, "PBEsol": 50.2, "LDA": 51.9}, {"member": "HfO2", "r²SCAN+rVV10": 50.0, "r²SCAN": 48.5, "PBEsol": 50.5, "LDA": 52.6}, {"member": "ZrO2", "r²SCAN+rVV10": 49.1, "r²SCAN": 47.4, "PBEsol": 49.9, "LDA": 51.4}], "agreement": {"margin": 0.3, "all methods": {"on_each_member's_sign": {"agree": 3, "disagree": 0}, "on_each_pair's_order": {"agree": 1, "disagree": 0, "too_close_to_tell": 2}}, "r²SCAN against r²SCAN+rVV10": {"on_each_member's_sign": {"agree": 3, "disagree": 0}, "on_each_pair's_order": {"agree": 3, "disagree": 0}, "mean_difference": -1.6, "mean_absolute_difference_as_percent_of_the_mean_size": 3.2, "mean_absolute_difference_in_changes_between_members_as_percent_of_their_mean_size": 22.2}, "PBEsol against r²SCAN+rVV10": {"on_each_member's_sign": {"agree": 3, "disagree": 0}, "on_each_pair's_order": {"agree": 1, "disagree": 0, "too_close_to_tell": 2}, "mean_difference": 0.667, "mean_absolute_difference_as_percent_of_the_mean_size": 1.3, "mean_absolute_difference_in_changes_between_members_as_percent_of_their_mean_size": 33.3}, "LDA against r²SCAN+rVV10": {"on_each_member's_sign": {"agree": 3, "disagree": 0}, "on_each_pair's_order": {"agree": 3, "disagree": 0}, "mean_difference": 2.43, "mean_absolute_difference_as_percent_of_the_mean_size": 4.9, "mean_absolute_difference_in_changes_between_members_as_percent_of_their_mean_size": 33.3}}}, {"quantity": "the polarisation that reverses across the cation planes, in μC/cm²", "methods_and_checks": ["DFT, from structures that the learned potential PET-MAD proposed. Each semilocal functional has its own relaxations, and any other method is a single point on those of r²SCAN+rVV10. A film is a bulk cell, strained from its own composition's stress-free polar phase. The nearest checks against measurements follow, for r²SCAN+rVV10. The polarisation by the tetragonal route, against spontaneous ones inferred from Y-doped HfO2 films: 12% off on 3 values (mark 20%). This met our marks. That polarisation, against √3 times the remanent one of (111) HfO2 films with Ce, Y or Zr: 2.1 times as large on 5 values (mark 20%); the changes are 46% off; 2 of 2 go the right way. This missed our marks. A remanent value counts only the part of a film that is polar and switches."], "members": [{"member": "Hf0.5Zr0.5O2", "r²SCAN+rVV10": 67.2, "r²SCAN": 68.2, "PBEsol": 66.9, "LDA": 67.1}, {"member": "HfO2", "r²SCAN+rVV10": 67.6, "r²SCAN": 68.5, "PBEsol": 67.2, "LDA": 67.1}, {"member": "ZrO2", "r²SCAN+rVV10": 66.5, "r²SCAN": 67.5, "PBEsol": 66.2, "LDA": 66.6}], "agreement": {"margin": 0.3, "all methods": {"on_each_member's_sign": {"agree": 3, "disagree": 0}, "on_each_pair's_order": {"agree": 2, "disagree": 0, "too_close_to_tell": 1}}, "r²SCAN against r²SCAN+rVV10": {"on_each_member's_sign": {"agree": 3, "disagree": 0}, "on_each_pair's_order": {"agree": 2, "disagree": 0, "too_close_to_tell": 1}, "mean_difference": 0.967, "mean_absolute_difference_as_percent_of_the_mean_size": 1.4, "mean_absolute_difference_in_changes_between_members_as_percent_of_their_mean_size": 9.1}, "PBEsol against r²SCAN+rVV10": {"on_each_member's_sign": {"agree": 3, "disagree": 0}, "on_each_pair's_order": {"agree": 2, "disagree": 0, "too_close_to_tell": 1}, "mean_difference": -0.333, "mean_absolute_difference_as_percent_of_the_mean_size": 0.5, "mean_absolute_difference_in_changes_between_members_as_percent_of_their_mean_size": 9.1}, "LDA against r²SCAN+rVV10": {"on_each_member's_sign": {"agree": 3, "disagree": 0}, "on_each_pair's_order": {"agree": 2, "disagree": 0, "too_close_to_tell": 1}, "mean_difference": -0.167, "mean_absolute_difference_as_percent_of_the_mean_size": 0.3, "mean_absolute_difference_in_changes_between_members_as_percent_of_their_mean_size": 54.5}}}]}